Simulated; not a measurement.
{"formula": "Hf2InC", "space_group": "P6_3/mmc", "property": "relaxed structure and ground state", "method": {"name": "PBE0", "program": "dft", "in_general": "The crystal is relaxed with density functional theory in a plane-wave PAW code, using PBE0, a hybrid functional with a quarter of exact exchange, with spin. DFT starts from a learned potential's guess (PET-MAD or PET-OMat) where that lies near the starting structure, and from the starting structure too where the guess goes far. A few collinear magnetic orders are tried wherever a moment survives, and the relaxation keeps the starting symmetry unless such an order lowers it. All this is at 0 K, for perfectly ordered crystals, without zero-point energy, spin–orbit coupling, a Hubbard U or long-range dispersion forces. Here r²SCAN relaxes each crystal first and searches its magnetic orders. PBE0 then relaxes it again on a coarser k-mesh, and its energy is corrected to the usual mesh by the change that r²SCAN shows between the two. In HSE06, where we tested it, that leaves an error of about 2 meV per atom in an insulator, and up to 20 in a metal. Where both functionals give a crystal no moments and a gap of over 0.15 eV, and r²SCAN shows that the coarser mesh displaces its structure, that is corrected in the same way."}, "notes": ["PBE0 began from r²SCAN's result, and ran on a coarser k-mesh. Its energy is corrected to the usual mesh by the change that r²SCAN shows between the two, which in a metal leaves it uncertain by 5 to 20 meV per atom."], "structure": {"cell": {"a": 3.316, "c": 14.808}, "sites": [["Hf", "4f", "1/3", "2/3", 0.582], ["In", "2c", "1/3", "2/3", 0.25], ["C", "2a", 0, 0, 0]], "relaxed_in": "PBE0", "starting_structure": "a calculated one from the Materials Project", "before_relaxation": {"space_group": "P6_3/mmc", "cell": {"a": 3.31, "c": 14.773}, "sites": [["Hf", "4f", "1/3", "2/3", 0.5823], ["In", "2c", "1/3", "2/3", 0.25], ["C", "2a", 0, 0, 0]]}}, "values": {"volume_Å3_per_atom": 17.63, "density_g_per_cm3": 11.39, "formation_energy_eV_per_atom": -0.814, "band_gap_eV": 0.0, "magnetic_order": "none"}, "notes_on_the_results": {"notes": ["Relaxed Hf₂InC: space group P6_3/mmc, 8 atoms in the primitive cell, 17.63 Å³ per atom, 11.39 g/cm³", "Neighbours: Hf has 3 C at 2.27 Å, 9 Hf (3 at 3.09 and 6 at 3.32 Å) and 3 In at 3.14 Å. In has 6 Hf at 3.14 Å and 6 In at 3.32 Å [anticuboctahedron]. C has 6 Hf at 2.27 Å [CHf₆ octahedron, angles 86 to 94°].", "Formation energy: −0.814 eV per atom, from hcp Hf (space group P6_3/mmc), tetragonal In (space group I4/mmm) and graphite (space group P6_3/mmc).", "Magnetism: no moments. No lower state with moments came from a search in r²SCAN.", "r²SCAN had relaxed the crystal to 17.58 Å³ per atom.", "Band gap (PBE0): none, so it is a metal."]}, "run_times": {"this_calculation": ["r²SCAN single point, 7 runs (8 atoms): from 6 s (98 k-points, spin-polarised) to 18 s (900 k-points) on 4 vCPUs, summing to 80 s.", "r²SCAN relaxation (8 atoms, 363 k-points, 5 steps): 19 s on 4 vCPUs (AMD EPYC).", "PBE0 relaxation (8 atoms, 128 k-points, 4 steps): 1.9 min on 16 vCPUs (AMD EPYC).", "Together these used 38 vCPU-minutes."]}}